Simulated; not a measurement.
{"formula": "MnSnTeO6", "space_group": "P321", "property": "infrared spectrum", "method": {"name": "r²SCAN+U (U = 1.7 eV on Mn), from the harmonic vibrations at Γ and the Born charges, with those charges from Berry phases, and with the electronic permittivity in HSE06", "program": "dft", "known_error": "In our tests of r²SCAN on 200 measured infrared and Raman lines of 41 crystals, half of the frequencies were within 1.6% and nine in ten within 7%, soft ones worst, but no intensity was compared with a measurement; none of those tests was on a magnet."}, "notes": ["In our tests HSE06's electronic permittivity was 5% below the measured one in MnO, and 7 to 25% below PBEsol+U's in four oxides.", "By symmetry, the optical modes are 12A1, seen in Raman spectra alone; 14A2, seen in infrared spectra alone; and 26E, seen in both Raman and infrared spectra.", "Only a few kinds of bond are examined in naming a mode's motion, so it may also stretch others.", "The magnetic order has less symmetry than the atoms, and the modes are averaged over its domains, so any splitting that it causes is left out.", "The lines are at their harmonic, transverse frequencies. Stability away from Γ wasn't calculated. Intensities are areas, averaged over directions and for a mole of the formula as it's written. A relative one has the largest as 100, and is null where symmetry forbids the line. Brackets give the direction of the field that is absorbed. Only the main shares of the kinetic energy are given.", "The values leave out spin–orbit coupling.", "The remaining notes are on the crystal's structure and ground state.", "In our tests on oxides of divalent Mn or Ni, the gap in r²SCAN with a U was mostly too narrow, by up to 1.8 eV.", "r²SCAN+U can choose the wrong magnetic order, or give one to a crystal that really has none."], "caution": "The crystal's structure or ground state is in some doubt; see the notes after the results.", "structure": {"cell": {"a": 8.827, "c": 4.809}, "sites": [["Mn", "3e", 0.3722, 0, 0], ["Sn", "3f", 0.7006, 0, 0.5], ["Te", "1a", 0, 0, 0], ["Te", "2d", "1/3", "2/3", 0.4913], ["O", "6g", 0.0951, 0.2073, 0.2249], ["O", "6g", 0.1254, 0.5908, 0.2712], ["O", "6g", 0.2243, 0.4548, 0.7144]], "relaxed_in": "r²SCAN+U (U = 1.7 eV on Mn)", "starting_structure": "a calculated one from the Open Quantum Materials Database"}, "values": {"infrared_active_lines": 40, "strongest_line_cm-1": 462, "its_intensity_km_per_mol": 993, "total_intensity_km_per_mol": 6014, "highest_polar_longitudinal_frequency_cm-1": 763, "lines": [{"frequency_cm-1": 110, "symmetry": "A2 (∥ c)", "relative_intensity": 0, "raman_active": false, "kinetic_energy": "Te 59%, O 23%"}, {"frequency_cm-1": 111, "symmetry": "E (⊥ c)", "relative_intensity": 0, "raman_active": true, "kinetic_energy": "Sn 53%, Te 30%"}, {"frequency_cm-1": 116, "symmetry": "A1", "relative_intensity": null, "raman_active": true, "kinetic_energy": "Te 63%, O 28%"}, {"frequency_cm-1": 130, "symmetry": "E (⊥ c)", "relative_intensity": 3, "raman_active": true, "kinetic_energy": "Mn 50%, Te 24%"}, {"frequency_cm-1": 134, "symmetry": "A2 (∥ c)", "relative_intensity": 0, "raman_active": false, "kinetic_energy": "Mn 57%, Sn 30%"}, {"frequency_cm-1": 143, "symmetry": "A1", "relative_intensity": null, "raman_active": true, "kinetic_energy": "Sn 44%, Mn 36%, O 17%"}, {"frequency_cm-1": 149, "symmetry": "E (⊥ c)", "relative_intensity": 0, "raman_active": true, "kinetic_energy": "Sn 59%, O 18%, Te 16%"}, {"frequency_cm-1": 158, "symmetry": "A2 (∥ c)", "relative_intensity": 9, "raman_active": false, "kinetic_energy": "O 44%, Sn 34%, Te 19%"}, {"frequency_cm-1": 167, "symmetry": "E (⊥ c)", "relative_intensity": 0, "raman_active": true, "kinetic_energy": "Mn 73%, O 15%"}, {"frequency_cm-1": 169, "symmetry": "A2 (∥ c)", "relative_intensity": 10, "raman_active": false, "kinetic_energy": "Mn 62%, O 34%"}, {"frequency_cm-1": 184, "symmetry": "E (⊥ c)", "relative_intensity": 0, "raman_active": true, "kinetic_energy": "O 53%, Mn 34%"}, {"frequency_cm-1": 192, "symmetry": "E (⊥ c)", "relative_intensity": 18, "raman_active": true, "kinetic_energy": "Mn 71%, O 19%"}, {"frequency_cm-1": 216, "symmetry": "E (⊥ c)", "relative_intensity": 0, "raman_active": true, "kinetic_energy": "O 54%, Mn 19%, Te 18%"}, {"frequency_cm-1": 227, "symmetry": "A2 (∥ c)", "relative_intensity": 2, "raman_active": false, "kinetic_energy": "Sn 52%, Mn 34%"}, {"frequency_cm-1": 232, "symmetry": "E (⊥ c)", "relative_intensity": 24, "raman_active": true, "kinetic_energy": "O 65%, Sn 22%"}, {"frequency_cm-1": 240, "symmetry": "A1", "relative_intensity": null, "raman_active": true, "kinetic_energy": "Mn 53%, Sn 33%"}, {"frequency_cm-1": 256, "symmetry": "E (⊥ c)", "relative_intensity": 0, "raman_active": true, "kinetic_energy": "O 64%"}, {"frequency_cm-1": 264, "symmetry": "A1", "relative_intensity": null, "raman_active": true, "kinetic_energy": "O 80%"}, {"frequency_cm-1": 284, "symmetry": "E (⊥ c)", "relative_intensity": 0, "raman_active": true, "kinetic_energy": "O 39%, Te 29%, Sn 28%"}, {"frequency_cm-1": 293, "symmetry": "E (⊥ c)", "relative_intensity": 24, "raman_active": true, "kinetic_energy": "O 58%, Sn 26%"}, {"frequency_cm-1": 300, "symmetry": "A2 (∥ c)", "relative_intensity": 6, "raman_active": false, "kinetic_energy": "O 72%, Te 17%"}, {"frequency_cm-1": 316, "symmetry": "E (⊥ c)", "relative_intensity": 15, "raman_active": true, "kinetic_energy": "O 68%, Te 26%"}, {"frequency_cm-1": 319, "symmetry": "A2 (∥ c)", "relative_intensity": 8, "raman_active": false, "kinetic_energy": "O 72%, Te 22%"}, {"frequency_cm-1": 324, "symmetry": "A2 (∥ c)", "relative_intensity": 4, "raman_active": false, "kinetic_energy": "O 56%, Te 21%"}, {"frequency_cm-1": 325, "symmetry": "E (⊥ c)", "relative_intensity": 14, "raman_active": true, "kinetic_energy": "O 83%"}, {"frequency_cm-1": 335, "symmetry": "A1", "relative_intensity": null, "raman_active": true, "kinetic_energy": "O 94%"}, {"frequency_cm-1": 360, "symmetry": "E (⊥ c)", "relative_intensity": 13, "raman_active": true, "kinetic_energy": "O 93%"}, {"frequency_cm-1": 379, "symmetry": "A1", "relative_intensity": null, "raman_active": true, "kinetic_energy": "O 95%"}, {"frequency_cm-1": 392, "symmetry": "A2 (∥ c)", "relative_intensity": 15, "raman_active": false, "kinetic_energy": "O 92%", "motion": "stretches Sn–O"}, {"frequency_cm-1": 439, "symmetry": "E (⊥ c)", "relative_intensity": 29, "raman_active": true, "kinetic_energy": "O 95%"}, {"frequency_cm-1": 462, "symmetry": "E (⊥ c)", "relative_intensity": 100, "raman_active": true, "kinetic_energy": "O 89%", "motion": "stretches Sn–O"}, {"frequency_cm-1": 479, "symmetry": "A1", "relative_intensity": null, "raman_active": true, "kinetic_energy": "O 95%", "motion": "stretches Sn–O"}, {"frequency_cm-1": 483, "symmetry": "E (⊥ c)", "relative_intensity": 0, "raman_active": true, "kinetic_energy": "O 92%", "motion": "stretches Sn–O"}, {"frequency_cm-1": 486, "symmetry": "A1", "relative_intensity": null, "raman_active": true, "kinetic_energy": "O 95%", "motion": "stretches Sn–O"}, {"frequency_cm-1": 499, "symmetry": "A2 (∥ c)", "relative_intensity": 42, "raman_active": false, "kinetic_energy": "O 87%", "motion": "stretches Sn–O"}, {"frequency_cm-1": 513, "symmetry": "E (⊥ c)", "relative_intensity": 31, "raman_active": true, "kinetic_energy": "O 90%"}, {"frequency_cm-1": 527, "symmetry": "E (⊥ c)", "relative_intensity": 41, "raman_active": true, "kinetic_energy": "O 91%", "motion": "stretches Sn–O"}, {"frequency_cm-1": 577, "symmetry": "E (⊥ c)", "relative_intensity": 65, "raman_active": true, "kinetic_energy": "O 93%", "motion": "stretches Te–O"}, {"frequency_cm-1": 591, "symmetry": "A2 (∥ c)", "relative_intensity": 11, "raman_active": false, "kinetic_energy": "O 92%", "motion": "stretches Sn–O"}, {"frequency_cm-1": 598, "symmetry": "E (⊥ c)", "relative_intensity": 11, "raman_active": true, "kinetic_energy": "O 98%", "motion": "stretches Te–O and Sn–O"}, {"frequency_cm-1": 599, "symmetry": "A1", "relative_intensity": null, "raman_active": true, "kinetic_energy": "O 91%", "motion": "stretches Te–O"}, {"frequency_cm-1": 607, "symmetry": "A2 (∥ c)", "relative_intensity": 32, "raman_active": false, "kinetic_energy": "O 90%", "motion": "stretches Te–O"}, {"frequency_cm-1": 614, "symmetry": "A1", "relative_intensity": null, "raman_active": true, "kinetic_energy": "O 97%", "motion": "stretches Sn–O"}, {"frequency_cm-1": 624, "symmetry": "E (⊥ c)", "relative_intensity": 0, "raman_active": true, "kinetic_energy": "O 95%", "motion": "stretches Te–O"}, {"frequency_cm-1": 662, "symmetry": "E (⊥ c)", "relative_intensity": 18, "raman_active": true, "kinetic_energy": "O 97%", "motion": "stretches Te–O"}, {"frequency_cm-1": 666, "symmetry": "A2 (∥ c)", "relative_intensity": 32, "raman_active": false, "kinetic_energy": "O 91%", "motion": "stretches Te–O"}, {"frequency_cm-1": 679, "symmetry": "E (⊥ c)", "relative_intensity": 5, "raman_active": true, "kinetic_energy": "O 96%", "motion": "stretches Te–O and Sn–O"}, {"frequency_cm-1": 685, "symmetry": "E (⊥ c)", "relative_intensity": 0, "raman_active": true, "kinetic_energy": "O 92%", "motion": "stretches Te–O"}, {"frequency_cm-1": 690, "symmetry": "A1", "relative_intensity": null, "raman_active": true, "kinetic_energy": "O 99%", "motion": "stretches Te–O"}, {"frequency_cm-1": 696, "symmetry": "A2 (∥ c)", "relative_intensity": 3, "raman_active": false, "kinetic_energy": "O 98%", "motion": "stretches Te–O"}, {"frequency_cm-1": 737, "symmetry": "E (⊥ c)", "relative_intensity": 15, "raman_active": true, "kinetic_energy": "O 92%", "motion": "stretches Te–O and Sn–O"}, {"frequency_cm-1": 772, "symmetry": "A1", "relative_intensity": null, "raman_active": true, "kinetic_energy": "O 98%", "motion": "stretches Te–O and Sn–O"}]}, "ground_state": {"method": "r²SCAN+U", "program": "dft", "energy_above_hull_meV_per_atom": 0, "magnetic_order": "ferrimagnetic", "kind_of_order_is_decided_in_this_method": false}, "notes_on_the_results": {"notes": ["The Born charges, as means over directions and each element's atoms, are 2.58 for Mn, 4.19 for Sn, 5.03 for Te and −1.97 for O. A line's dipole needn't follow from the mean Born charges, since their principal values run from −3.01 to −1.20 for O.", "The remaining notes are on the crystal's structure and ground state.", "The magnetic order is undecided, since the lowest states are too close to rank with confidence.", "The gap depends on the order: in r²SCAN+U and on the same k-points, another state, with opposed spins and no net moment, has a gap that is 0.23 eV wider."]}, "run_times": {"this_property": ["r²SCAN+U finite-difference Γ-point phonons with their ground state (27 atoms, 84 k-points, spin-polarised): 32 min on 16 vCPUs (AMD EPYC).", "r²SCAN+U single point with Berry-phase polarisation, 82 runs (27 atoms, 200 k-points, spin-polarised): 50 s to 2.4 min each on 16 vCPUs (AMD EPYC), summing to 1.9 h.", "HSE06 single point (27 atoms, 36 k-points, spin-polarised): 1.8 min on 16 vCPUs (AMD EPYC).", "HSE06 DFPT permittivity and Born charges with their ground state (27 atoms, 36 k-points, further k-points of its own for the field's response, spin-polarised): 18 min on 32 vCPUs (AMD EPYC).", "Together these used 50 vCPU-hours."]}}